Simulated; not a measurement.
{"material": "amorphous AlBO₃ on InGaAs₂", "family": "amorphous insulators on silicon, germanium and other cubic channels", "design": {"channel": "InGaAs2", "host": "Al", "guest": "B", "share": 0.5, "nitrogen": 0}, "what": "one cell of amorphous AlBO₃", "formula": "Al26B26O78", "method": "Quenched from the melt with the learned potential PET-MAD, which also gave the vibrations, and relaxed with its cell in r²SCAN (our DFT code). The gap with vibrations is from one snapshot, so its difference from the gap at rest is noisy. A gap is at Γ. It passes over one filled level for every 20 anions, and up to as many empty ones that are spread over fewer than ten atoms. The optical permittivity is from r²SCAN in VASP.", "check_against_measurements": {"summary": "This method failed its check, against internal photoemission from one group on 12 channels and photoemission from seven groups on silicon. Between channels, a change in the insulator's conduction edge over the channel's valence edge was 0.68 eV off (root mean square), where 0.5 was allowed and predicting no change gives 0.70. A change of insulator was 0.69 eV off for electrons, against 0.64, and 0.87 for holes, against 0.92. Without silica, both were about twice as far off as predicting no change. Against internal photoemission, the conduction edges of insulators other than silica lay 0.5 eV too low on silicon, on average, and 0.5 eV too high on germanium. Barriers for holes were 0.7 eV too high on average, and Al₂O₃'s and HfO₂'s on silicon 0.9 to 2.3 eV too high. Nine of the alloy channels weren't compared, SiGe among them. The channel's gap, which the barrier for electrons subtracts, is unchecked, as are the density, the permittivity and the bonds.", "properties": {}}, "caveats": ["By our own rule, a cell is partly crystallised if its cations' strongest Bragg peak is over half a perfect crystal's. Glassy ones have 0.15 to 0.4 of it, and some lie between.", "The hybrid's gaps of these glasses can miss those of real films by about 2 eV either way. Silica's is 9.9 eV against a measured 8.9 (Afanas'ev and Stesmans, 2000)."], "quench_ps": 14.4, "partly_crystallised": false, "density_g_cm3": 2.232, "optical_permittivity_zz": 2.28, "gap_ev": {"r2scan": 5.002, "hse06": 6.108, "dielectric_dependent_pbe0": 8.778, "dielectric_dependent_pbe0_with_vibrations": 8.214}, "cations": {"Al": {"anions_around": 4.346, "median_bond_angstrom": 1.794}, "B": {"anions_around": 3.0, "median_bond_angstrom": 1.365}}, "largest_force_left_ev_angstrom": 0.06, "structure_from_learned_potential": {"lattice_angstrom": [[11.855, 0.0, 0.0], [0.0, 11.855, 0.0], [0.0, 0.0, 11.855]], "sites_fractional": [["Al", 0.8606, 0.0817, 0.6903], ["B", 0.1323, 0.8592, 0.9553], ["B", 0.1178, 0.4211, 0.9781], ["O", 0.023, 0.6095, 0.3357], ["O", 0.468, 0.4548, 0.2635], ["B", 0.7795, 0.5872, 0.913], ["Al", 0.8959, 0.6697, 0.381], ["O", 0.8299, 0.5464, 0.3186], ["B", 0.4742, 0.6378, 0.5731], ["O", 0.1171, 0.1772, 0.3723], ["O", 0.7017, 0.3989, 0.2678], ["B", 0.1925, 0.1957, 0.2882], ["O", 0.7578, 0.7907, 0.5525], ["O", 0.6755, 0.9511, 0.4053], ["B", 0.4326, 0.5294, 0.741], ["O", 0.6353, 0.5788, 0.3388], ["Al", 0.8951, 0.0786, 0.2376], ["O", 0.2349, 0.3129, 0.7172], ["O", 0.819, 0.5075, 0.8449], ["O", 0.8605, 0.1244, 0.3751], ["O", 0.0021, 0.4143, 0.969], ["O", 0.9714, 0.0435, 0.985], ["B", 0.4928, 0.0348, 0.9164], ["Al", 0.2526, 0.6296, 0.9247], ["B", 0.7894, 0.2419, 0.08], ["O", 0.9927, 0.2391, 0.5697], ["O", 0.201, 0.6645, 0.5865], ["B", 0.2604, 0.422, 0.7327], ["O", 0.8641, 0.8437, 0.8851], ["B", 0.6306, 0.7962, 0.0904], ["O", 0.5867, 0.4956, 0.0506], ["O", 0.664, 0.8342, 0.7505], ["Al", 0.9681, 0.465, 0.3051], ["O", 0.0952, 0.4068, 0.3831], ["O", 0.8386, 0.2345, 0.6913], ["O", 0.1843, 0.7596, 0.9878], ["B", 0.212, 0.6161, 0.6917], ["O", 0.311, 0.3504, 0.151], ["O", 0.7013, 0.1846, 0.0243], ["O", 0.4311, 0.9023, 0.4154], ["O", 0.5997, 0.0485, 0.1991], ["O", 0.1322, 0.8534, 0.5839], ["Al", 0.7474, 0.0661, 0.452], ["B", 0.3327, 0.0421, 0.7892], ["O", 0.8791, 0.8015, 0.3259], ["O", 0.9211, 0.4156, 0.6421], ["B", 0.7244, 0.2844, 0.7179], ["Al", 0.4049, 0.3144, 0.2577], ["Al", 0.3767, 0.7731, 0.3879], ["B", 0.9381, 0.3928, 0.0602], ["Al", 0.0274, 0.2762, 0.4312], ["Al", 0.1587, 0.6615, 0.3169], ["B", 0.4926, 0.9757, 0.4797], ["O", 0.25, 0.9864, 0.7366], ["O", 0.8142, 0.2018, 0.1881], ["O", 0.4406, 0.6518, 0.4602], ["O", 0.1243, 0.9301, 0.046], ["O", 0.5286, 0.2741, 0.1699], ["O", 0.8047, 0.0397, 0.8294], ["O", 0.9227, 0.8095, 0.1289], ["Al", 0.9496, 0.9641, 0.8642], ["O", 0.1695, 0.3236, 0.0127], ["O", 0.6766, 0.645, 0.886], ["Al", 0.5657, 0.1481, 0.1051], ["Al", 0.781, 0.2691, 0.3253], ["O", 0.3244, 0.1889, 0.5891], ["O", 0.7467, 0.6214, 0.6642], ["O", 0.1895, 0.5021, 0.6922], ["Al", 0.3395, 0.2444, 0.4586], ["Al", 0.7177, 0.8966, 0.8714], ["O", 0.0211, 0.0396, 0.1792], ["Al", 0.4132, 0.7221, 0.1152], ["Al", 0.4872, 0.5801, 0.334], ["O", 0.6679, 0.1965, 0.4137], ["O", 0.6089, 0.0056, 0.8981], ["O", 0.1606, 0.222, 0.1814], ["O", 0.5442, 0.7095, 0.6213], ["O", 0.9883, 0.0093, 0.721], ["B", 0.8772, 0.8501, 0.2246], ["O", 0.9646, 0.4229, 0.1656], ["B", 0.184, 0.7654, 0.536], ["O", 0.3813, 0.6268, 0.0016], ["Al", 0.8071, 0.4873, 0.7024], ["Al", 0.6663, 0.8912, 0.604], ["O", 0.8158, 0.9543, 0.2177], ["B", 0.721, 0.5107, 0.3112], ["B", 0.549, 0.1859, 0.4179], ["O", 0.7656, 0.0251, 0.5945], ["O", 0.5066, 0.5897, 0.8065], ["Al", 0.8477, 0.768, 0.0136], ["O", 0.7012, 0.3855, 0.6789], ["O", 0.085, 0.8796, 0.8525], ["Al", 0.1223, 0.9307, 0.7077], ["Al", 0.5379, 0.5986, 0.9599], ["O", 0.477, 0.1148, 0.9937], ["Al", 0.5783, 0.4155, 0.1684], ["O", 0.3608, 0.4533, 0.7876], ["Al", 0.6276, 0.6835, 0.744], ["O", 0.1638, 0.73, 0.1892], ["O", 0.8392, 0.3292, 0.0328], ["O", 0.6591, 0.2173, 0.7802], ["O", 0.4135, 0.9849, 0.8516], ["B", 0.0374, 0.0083, 0.0716], ["O", 0.883, 0.6416, 0.5229], ["O", 0.3209, 0.8342, 0.1155], ["B", 0.2085, 0.445, 0.3887], ["O", 0.1711, 0.5162, 0.9511], ["O", 0.4295, 0.5447, 0.6261], ["O", 0.2402, 0.543, 0.3396], ["O", 0.4802, 0.2774, 0.401], ["O", 0.2239, 0.7647, 0.4189], ["B", 0.3003, 0.2194, 0.6958], ["O", 0.3389, 0.1571, 0.7848], ["O", 0.2864, 0.3793, 0.4387], ["O", 0.4196, 0.6952, 0.262], ["Al", 0.6678, 0.9394, 0.2612], ["O", 0.4941, 0.0898, 0.4439], ["O", 0.7098, 0.8396, 0.0162], ["Al", 0.6946, 0.1282, 0.8858], ["O", 0.5442, 0.7352, 0.044], ["B", 0.2179, 0.2998, 0.114], ["O", 0.5361, 0.9512, 0.5817], ["O", 0.3077, 0.1976, 0.3167], ["B", 0.7961, 0.6888, 0.5782], ["O", 0.248, 0.6729, 0.7832], ["O", 0.8353, 0.6254, 0.0053], ["B", 0.218, 0.787, 0.1102], ["B", 0.9248, 0.3051, 0.6321], ["O", 0.9016, 0.34, 0.3738], ["O", 0.6349, 0.8098, 0.2012]]}, "structure_after_r2scan": {"lattice_angstrom": [[11.862, 0.075, 0.173], [0.075, 11.879, 0.082], [0.173, 0.082, 11.782]], "sites_fractional": [["Al", 0.8598, 0.0811, 0.6891], ["B", 0.1325, 0.8628, 0.9558], ["B", 0.1235, 0.4244, 0.9757], ["O", 0.0233, 0.6054, 0.3268], ["O", 0.4676, 0.4624, 0.2688], ["B", 0.7804, 0.5859, 0.9137], ["Al", 0.8953, 0.6654, 0.3741], ["O", 0.8308, 0.5425, 0.3155], ["B", 0.4792, 0.6417, 0.576], ["O", 0.1191, 0.1721, 0.36], ["O", 0.7004, 0.3984, 0.2696], ["B", 0.1994, 0.1841, 0.2754], ["O", 0.7626, 0.7939, 0.5556], ["O", 0.6733, 0.9516, 0.4099], ["B", 0.4384, 0.5295, 0.745], ["O", 0.6374, 0.5815, 0.3363], ["Al", 0.8906, 0.0784, 0.2357], ["O", 0.2453, 0.3138, 0.7157], ["O", 0.8191, 0.5042, 0.8463], ["O", 0.8577, 0.123, 0.3747], ["O", 0.0094, 0.4058, 0.9624], ["O", 0.9664, 0.0433, 0.985], ["B", 0.4894, 0.0367, 0.9234], ["Al", 0.2549, 0.6337, 0.9289], ["B", 0.7872, 0.2413, 0.0782], ["O", 0.9945, 0.2369, 0.5634], ["O", 0.1969, 0.6643, 0.5927], ["B", 0.2695, 0.4211, 0.7368], ["O", 0.8613, 0.8445, 0.8809], ["B", 0.6281, 0.7975, 0.0949], ["O", 0.5892, 0.4959, 0.0534], ["O", 0.661, 0.8354, 0.7536], ["Al", 0.969, 0.4612, 0.2981], ["O", 0.0954, 0.4013, 0.3745], ["O", 0.8374, 0.2339, 0.6866], ["O", 0.1881, 0.7652, 0.9894], ["B", 0.2158, 0.6157, 0.6974], ["O", 0.3017, 0.3642, 0.1609], ["O", 0.6969, 0.1882, 0.0261], ["O", 0.4256, 0.9036, 0.4265], ["O", 0.5964, 0.0547, 0.2068], ["O", 0.1357, 0.8567, 0.5874], ["Al", 0.7455, 0.0646, 0.4548], ["B", 0.3345, 0.0401, 0.7922], ["O", 0.8744, 0.7977, 0.3203], ["O", 0.924, 0.4133, 0.6405], ["B", 0.7242, 0.2862, 0.7165], ["Al", 0.3941, 0.3282, 0.2688], ["Al", 0.3739, 0.7766, 0.3925], ["B", 0.9415, 0.386, 0.0537], ["Al", 0.0286, 0.27, 0.4218], ["Al", 0.1594, 0.6603, 0.3181], ["B", 0.487, 0.9763, 0.4882], ["O", 0.2496, 0.9854, 0.7459], ["O", 0.81, 0.2018, 0.1875], ["O", 0.4436, 0.6577, 0.4641], ["O", 0.1251, 0.9356, 0.0443], ["O", 0.5199, 0.2804, 0.1736], ["O", 0.8021, 0.0415, 0.8306], ["O", 0.9212, 0.8121, 0.1218], ["Al", 0.9461, 0.9649, 0.8648], ["O", 0.1853, 0.3305, 0.0048], ["O", 0.6779, 0.6452, 0.8879], ["Al", 0.5575, 0.1533, 0.1122], ["Al", 0.7798, 0.2682, 0.326], ["O", 0.3026, 0.1788, 0.5815], ["O", 0.7505, 0.6226, 0.6661], ["O", 0.196, 0.5019, 0.701], ["Al", 0.3372, 0.2194, 0.4476], ["Al", 0.715, 0.8985, 0.8721], ["O", 0.0189, 0.0428, 0.1781], ["Al", 0.4117, 0.7246, 0.1177], ["Al", 0.4898, 0.5868, 0.336], ["O", 0.6643, 0.1939, 0.4167], ["O", 0.6061, 0.0081, 0.9014], ["O", 0.1732, 0.2124, 0.1663], ["O", 0.5491, 0.712, 0.6224], ["O", 0.9885, 0.0114, 0.7208], ["B", 0.8741, 0.8501, 0.2195], ["O", 0.965, 0.4171, 0.1592], ["B", 0.1825, 0.7653, 0.5405], ["O", 0.3821, 0.6295, 0.0054], ["Al", 0.8097, 0.4867, 0.7028], ["Al", 0.6646, 0.891, 0.6056], ["O", 0.8124, 0.9552, 0.2159], ["B", 0.7214, 0.5096, 0.3094], ["B", 0.546, 0.185, 0.4203], ["O", 0.7641, 0.0243, 0.5974], ["O", 0.5098, 0.59, 0.8098], ["Al", 0.8464, 0.7674, 0.0101], ["O", 0.7032, 0.3888, 0.6775], ["O", 0.0816, 0.8787, 0.8546], ["Al", 0.1238, 0.9335, 0.7109], ["Al", 0.5396, 0.5991, 0.9634], ["O", 0.473, 0.1161, 0.0013], ["Al", 0.5762, 0.4162, 0.1728], ["O", 0.3679, 0.4512, 0.7913], ["Al", 0.6298, 0.6847, 0.7462], ["O", 0.1688, 0.7344, 0.192], ["O", 0.8425, 0.3245, 0.0275], ["O", 0.6575, 0.2208, 0.7813], ["O", 0.4108, 0.9854, 0.8615], ["B", 0.0356, 0.0115, 0.0699], ["O", 0.8843, 0.6403, 0.5179], ["O", 0.3231, 0.8402, 0.1128], ["B", 0.2083, 0.4366, 0.375], ["O", 0.1657, 0.5271, 0.9581], ["O", 0.4359, 0.5473, 0.6295], ["O", 0.2396, 0.5413, 0.3441], ["O", 0.4772, 0.2753, 0.4026], ["O", 0.2217, 0.7625, 0.4216], ["B", 0.2995, 0.2145, 0.6897], ["O", 0.348, 0.1535, 0.7752], ["O", 0.2901, 0.3598, 0.4036], ["O", 0.4173, 0.7004, 0.2658], ["Al", 0.664, 0.9429, 0.2648], ["O", 0.4858, 0.0913, 0.4497], ["O", 0.7078, 0.8397, 0.018], ["Al", 0.6904, 0.1305, 0.8881], ["O", 0.546, 0.7322, 0.0507], ["B", 0.2244, 0.3033, 0.11], ["O", 0.5339, 0.953, 0.5883], ["O", 0.3131, 0.1785, 0.3044], ["B", 0.7995, 0.6903, 0.5777], ["O", 0.2562, 0.6729, 0.7851], ["O", 0.8362, 0.6248, 0.004], ["B", 0.2211, 0.7927, 0.11], ["B", 0.926, 0.3032, 0.6273], ["O", 0.9019, 0.3361, 0.3693], ["O", 0.6284, 0.8157, 0.2056]]}, "run_times": ["r²SCAN and HSE06 on the channel's crystal in our DFT code (8 atoms): 279 s on 16 vCPUs (AMD EPYC).", "melt, quench and vibrations of the glass with PET-MAD, 6 runs (130 atoms): 977 to 2,703 s each on 4 vCPUs (AMD EPYC, Intel Xeon).", "r²SCAN relaxation of the glass in our DFT code, 6 runs (130 atoms): 220 to 573 s each on 16 vCPUs (AMD EPYC, Intel Xeon).", "levels of the glass in our DFT code, once with HSE06 and twice with dielectric-dependent PBE0, 6 runs (130 atoms): 246 to 554 s each on 16 vCPUs (AMD EPYC, Intel Xeon).", "melt and quench of the insulator on the channel with PET-MAD, 10 runs (275 atoms): 902 to 1,653 s each on 16 vCPUs (AMD EPYC, Intel Xeon).", "r²SCAN relaxation of the stack in our DFT code, 10 runs (275 atoms): 171 to 714 s each on 16 vCPUs (AMD EPYC, Intel Xeon)."]}